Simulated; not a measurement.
{"series": "Al(CH3CH(CH2)CH3)3F* → Al(CH3CH(CH2)CH3)2F* + CH3CH(CH2)CH3* (CH3CH(CH2)CH3 is isobutyl, C4H9), on the clean faces of conductors", "what_changes": "the face", "about": "These values are gathered from the members' own records, and the series may have further members that aren't given here. A pair of members is compared in the methods that have both. The methods disagree on it if two put it in opposite orders, each by more than any stated margin, and it's otherwise too close to tell if one is within that margin. Signs are counted likewise. A percentage is null where the mean size is within the margin. Agreement between methods doesn't show that they're right.", "quantities": [{"quantity": "the reaction's energy, in eV", "methods_and_checks": ["Plane-wave PAW DFT. rev-vdW-DF2 made the structures and vibrations, from starts that learned potentials proposed, and r²SCAN+rVV10, optB88-vdW and RPBE are single points on those structures. optB88-vdW is close kin to rev-vdW-DF2, so their agreement shows little, and RPBE has no dispersion, so it binds large fragments too weakly. A star marks what is adsorbed. Each fragment is alone in its cell on a clean face, where a film that grows is crowded and rough. Energies are electronic, with no zero-point energy unless they say so. Against 9 binding energies of H, O and small molecules on Ru, Rh and Ir, derived from measurements, the mean absolute error was 0.33 eV (29% of the mean size) in rev-vdW-DF2, 0.49 (43%) in r²SCAN+rVV10, 0.33 (29%) in optB88-vdW and 0.29 (25%) in RPBE. In rev-vdW-DF2, all of them were too strong. RPBE's error is mostly that of NH₃ and two alkanes, which it binds too weakly or not at all. In rev-vdW-DF2, 7 differences between them of over 0.2 eV (0.61 on average) were 25% off, and 100% had the right sign. So rev-vdW-DF2 missed our pass mark (0.2 eV and 25%, with differences under 50% off and 85% right in sign). Trends between faces are barely tested. No measured case had a halogen, a precursor or a large ligand, or was on Mo or a compound. In all 26 whole reactions that were checked against tabulated enthalpies (of metal halides, carbonyls and RuO₄), all four methods put the way from the gaseous precursor to the film too far uphill, by a mean 1.6 to 1.9 eV a molecule (47% to 57% of the mean size). Their spread doesn't show this error, and how it's shared among the steps is unknown."], "members": [{"member": "Al₃Ta(110)", "rev-vdW-DF2": -0.39, "r²SCAN+rVV10": -0.44, "optB88-vdW": -0.21, "RPBE": -0.36}, {"member": "Al₃Ti(110)", "rev-vdW-DF2": -0.2, "r²SCAN+rVV10": -0.24, "optB88-vdW": -0.02, "RPBE": -0.19}, {"member": "D0₂₃-ZrAl₃(110)", "rev-vdW-DF2": -0.32, "r²SCAN+rVV10": -0.35, "optB88-vdW": -0.15, "RPBE": -0.21}, {"member": "IrAl(110)", "rev-vdW-DF2": -1.17, "r²SCAN+rVV10": -1.35, "optB88-vdW": -0.92, "RPBE": -1.1}, {"member": "RhAl(110)", "rev-vdW-DF2": -0.69, "optB88-vdW": -0.55, "RPBE": -0.68}, {"member": "RuAl(100)", "rev-vdW-DF2": -0.32, "r²SCAN+rVV10": -0.29, "optB88-vdW": -0.2, "RPBE": -0.27}, {"member": "RuAl(110)", "rev-vdW-DF2": -1.18, "r²SCAN+rVV10": -1.34, "optB88-vdW": -0.83, "RPBE": -1.03}, {"member": "γ-TiAl(110)", "rev-vdW-DF2": -0.16, "r²SCAN+rVV10": -0.2, "optB88-vdW": 0.0, "RPBE": -0.18}]}, {"quantity": "the barrier, as the rise from the reactants to the highest of them, the top and the products, in eV"}]}